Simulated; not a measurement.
{"formula": "BaCu3S3", "space_group": "R-3", "property": "relaxed structure and formation energy", "method": {"name": "r²SCAN", "program": "dft", "known_error": "On compounds other than oxides and halides in our tests, it missed measured formation enthalpies by 0.06 eV per atom and volumes by 1.6% on average. Its competing phases and elements may have used any of our builds. Put on one zero, their energies agreed within 0.13 meV per atom in nine of ten, but about one magnetic run in fifty ended in another state."}, "notes": ["A learned potential took the relaxation's first steps, and DFT finished it. No distortion of lower symmetry was looked for, except any that an order of spins or orbitals brings, so the crystal may be unstable against one.", "The hull is built from a list of measured and predicted phases of these elements, in the same method. Most of those were relaxed by a learned potential and then loosely by DFT, which in a few left the potential's cell as it was.", "In our tests the cohesive energies of 22 transition metals missed by 0.4 eV per atom on average, and a compound carries its elements' errors in proportion.", "The states at the Fermi level are averaged over about 0.1 eV.", "The formation energy is relative to bcc Ba, fcc Cu and orthorhombic S₈."], "structure": {"cell": {"a": 6.699, "c": 22.101}, "sites": [["Ba", "6c", 0, 0, 0.1667], ["Cu", "18f", 0.0003, 0.3358, 0.6261], ["S", "18f", 0.0001, 0.3305, 0.4019]], "relaxed_in": "r²SCAN", "before_relaxation": {"source": "a calculated one from the Alexandria database", "space_group": "R-3", "cell": {"a": 6.765, "c": 22.147}, "sites": [["Ba", "6c", 0, 0, 0.1666], ["Cu", "18f", 0.0005, 0.3362, 0.6261], ["S", "18f", 0.0003, 0.3306, 0.4021]]}}, "values": {"formation_energy_eV_per_atom": -0.844, "energy_above_hull_meV_per_atom": 67, "cohesive_energy_eV_per_atom": 4.07, "band_gap_eV": 0.0, "states_at_fermi_level_per_eV_per_atom": 0.6, "unenhanced_sommerfeld_coefficient_mJ_per_K2_per_mol_of_atoms": 1.41, "density_g_per_cm3": 4.92, "volume_Å3_per_atom": 20.45, "magnetic_order": "none", "dimensions_of_bonding": 3, "is_polar": false, "nearest_neighbours_Å": {"Cu–S": 2.31, "Ba–S": 3.12}, "neighbours": {"Ba": "6 S at 3.12 Å [BaS₆ octahedron, angles 77 to 103°]", "Cu": "4 S (1 at 2.31, 2 at 2.32 and 1 at 2.41 Å) and 3 Cu (2 at 2.86 and 1 at 2.88 Å) [CuS₄ tetrahedron, angles 105 to 114°]", "S": "4 Cu (1 at 2.31, 2 at 2.32 and 1 at 2.41 Å) and 2 Ba at 3.12 Å"}, "shortest_distances_of_other_pairs_Å": {"Ba–Cu": 3.57, "Ba–Ba": 3.87}, "lowest_mixture_of_other_formulas": [{"formula": "BaCu4S4", "space_group": "I4/m", "share_of_atoms": 0.643, "formation_energy_eV_per_atom": -0.76, "structure_is_from": "Alexandria"}, {"formula": "BaCu2S2", "space_group": "P2_1/c", "share_of_atoms": 0.357, "formation_energy_eV_per_atom": -1.13, "structure_is_from": "our own calculations"}], "energy_above_that_mixture_meV_per_atom": 48}, "notes_on_the_results": {"notes": ["Through its 6 S, Ba shares edges with 3 Ba and 6 Cu, and corners with 12 Cu. Through its 4 S, Cu shares edges with 2 Ba and 3 Cu, and corners with 4 Ba and 6 Cu (Cu–S–Cu 112 to 114°).", "The crystal lies 67 meV per atom above another structure of this formula, one from Alexandria in space group Pm-3n. That structure has a formation energy of −0.911 eV per atom and 19.4 Å³ per atom, and is listed with 14 atoms in its primitive cell. On its own mesh of k-points, that structure's gap is zero in r²SCAN.", "The BaCu₂S₂ in the mixture lies 10 meV per atom below a measured form, which is in space group Pnma (COD 1521193).", "No lower state came from starting with parallel or opposed spins."]}, "run_times": {"relaxation_and_ground_state": ["The learned potential PET-MAD, first guess at the structure, which DFT may not use (14 atoms): 11 s on 4 vCPUs (AMD EPYC).", "r²SCAN single point, 2 runs (14 atoms): 10 s (36 k-points, spin-polarised) and 13 s (128 k-points, light settings) on 4 vCPUs.", "r²SCAN single point, 9 runs: from 7 s to 49 s (both of those: 14 atoms, 128 k-points, spin-polarised, light settings) on 16 vCPUs, summing to 2.8 min.", "r²SCAN relaxation (14 atoms, 196 k-points, 5 steps): 10 s on 16 vCPUs (AMD EPYC).", "r²SCAN single point with band energies (14 atoms, 196 k-points, bands at 132 k-points): 28 s on 16 vCPUs (Intel Xeon).", "Together these used 56 vCPU-minutes."]}}